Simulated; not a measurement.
{"formula": "Sm2Ru2O7", "space_group": "Fd-3m", "property": "relaxed structure and formation energy", "method": {"name": "r²SCAN", "program": "our DFT code", "known_error": "On compounds of trivalent lanthanides with 4f in the core in our tests, it missed measured volumes by 1.5% and five formation enthalpies by 0.1 eV per atom on average. Its competing phases and elements may have used any of our builds. Put on one zero, their energies agreed within 0.13 meV per atom in nine of ten, but about one magnetic run in fifty ended in another state."}, "notes": ["A learned potential took the relaxation's first steps, and DFT finished it. No distortion of lower symmetry was looked for, except any that an order of spins or orbitals brings, so the crystal may be unstable against one.", "The hull is built from a list of measured and predicted phases of these elements, in the same method. Most of those were relaxed by a learned potential and then loosely by DFT, which in a few left the potential's cell as it was.", "A label such as O1 counts that element's sites, in the structure's order.", "The formation energy is relative to rhombohedral Sm, hcp Ru and O₂ molecules.", "Our list of phases has no other structure of this formula, so none was compared.", "Sm is calculated as trivalent, with its 4f electrons held in the core, so their moment and levels are left out. Its PAW file is pslibrary's, regenerated with an added f projector that was set by agreement with VASP.", "Holding 4f in the core leaves false steps in formation energy from one lanthanide to the next. In our tests against measurement, and relative to La₂O₃, the sesquioxides in plain r²SCAN are bound too weakly by 0.4 eV for each Pr, 0.25 for Nd and 0.1 for Sm, and too strongly by up to 0.1 for Tb to Er and 0.2 for Tm. Gd's and Lu's, with 4f in the valence, are 0.15 and 0.2 too weak on that scale. The steps are smaller in alloys. The energy above the hull mostly cancels these steps. A frozen 4f shell overstates the lanthanides' contraction. In our r²SCAN tests against measured cells, insulators' volumes were typically 2% too large with Pr or Nd and 1 to 2% too small with Dy to Tm, against 0.5% too large with Y, La or Lu. Sm's empty 4f level may really lie below the conduction band, and narrow the gap.", "Its gap is called direct or indirect in the zone of the magnetic cell, which is twice as large as the crystal's primitive cell and folds its bands.", "The calculation leaves out spin–orbit coupling, which is strong on Ru, and can change or remove the moments, and with them the order and any gap.", "r²SCAN can choose the wrong magnetic order, or give one to a crystal that really has none."], "caution": "Some of these results are doubtful; see the notes after them.", "structure": {"origin_choice": 2, "cell": {"a": 10.288}, "sites": [["Sm", "16c", 0, 0, 0], ["Ru", "16d", 0.5, 0.5, 0.5], ["O", "8a", 0.125, 0.125, 0.125], ["O", "48f", 0.4171, 0.125, 0.125]], "relaxed_in": "r²SCAN", "before_relaxation": {"source": "a calculated one from the Materials Project", "space_group": "Fd-3m", "origin_choice": 2, "cell": {"a": 10.293}, "sites": [["Sm", "16c", 0, 0, 0], ["Ru", "16d", 0.5, 0.5, 0.5], ["O", "8a", 0.125, 0.125, 0.125], ["O", "48f", 0.417, 0.125, 0.125]]}}, "values": {"formation_energy_eV_per_atom": -2.404, "energy_above_hull_meV_per_atom": 0, "band_gap_eV": 0.13, "gap_is_direct": false, "least_direct_gap_eV": 0.31, "density_g_per_cm3": 7.5, "volume_Å3_per_atom": 12.37, "magnetic_order_without_4f_moments": "antiferromagnetic", "kind_of_order_is_decided_in_this_method": false, "net_moment_without_4f_moments_μB_per_formula_unit": 0.0, "dimensions_of_bonding": 3, "is_polar": false, "nearest_neighbours_Å": {"Ru–O": 2.01, "Sm–O": 2.23}, "neighbours": {"Sm": "8 O (2 at 2.23 and 6 at 2.50 Å, the nearest two 180° apart)", "Ru": "6 O at 2.01 Å [RuO₆ octahedron, angles 82 to 98°]", "O1": "4 Sm at 2.23 Å", "O2": "2 Ru at 2.01 Å (130° apart) and 2 Sm at 2.50 Å"}, "shortest_distances_of_other_pairs_Å": {"Sm–Sm": 3.64, "Sm–Ru": 3.64, "Ru–Ru": 3.64}, "lowest_mixture_of_other_formulas": [{"formula": "Sm5Ru2O12", "space_group": "C2/m", "share_of_atoms": 0.691, "formation_energy_eV_per_atom": -2.948, "structure_is_by_analogy": true}, {"formula": "RuO2", "space_group": "P4_2/mnm", "share_of_atoms": 0.3, "formation_energy_eV_per_atom": -1.193, "structure_is_from": "the Materials Project"}, {"formula": "Ru", "share_of_atoms": 0.009}], "energy_above_that_mixture_meV_per_atom": -9}, "measured": ["The measured Néel temperature of its Ru atoms is about 127 K, by muon spin relaxation, on a polycrystal (Syakuur et al., RIKEN Accelerator Progress Report, 2024)."], "notes_on_the_results": {"notes": ["Through its 8 O, Sm shares edges with 6 Sm and 6 Ru. Through its 6 O, Ru shares edges with 6 Sm, and corners with 6 Ru (Ru–O–Ru 130°).", "The relaxed crystal is itself among the listed phases, one from the Materials Project, and the Materials Project or the COD lists a sample in its space group.", "The magnetic order is undecided, since the states that were compared may fill their orbitals differently.", "In its magnetic order, a distortion shifts atoms by up to 0.02 Å, which is averaged out in the structure that is given.", "Without a U, the gap in r²SCAN of a compound with moments on an open d shell can be several times too narrow."]}, "run_times": {"relaxation_and_ground_state": ["The learned potential PET-OMat, first guess at the structure, which DFT may not use (22 atoms): 7 s on 4 vCPUs (Intel Xeon).", "Our DFT code, r²SCAN single point, 5 runs (22 atoms, 4×4×4 k-mesh): from 8 s (light settings) to 20 s (spin-polarised, light settings) on 4 vCPUs (AMD EPYC), summing to 74 s.", "Our DFT code, r²SCAN single point, 6 runs (spin-polarised): from 11 s (22 atoms, 7×7×7 k-mesh) to 54 s (44 atoms, 245 k-points) on 16 vCPUs (AMD EPYC), summing to 2.5 min.", "Our DFT code, r²SCAN relaxation, 3 runs (spin-polarised): from 14 s (22 atoms, 5×5×5 k-mesh, 5 steps) to 1.7 min (44 atoms, 72 k-points, 6 steps) on 16 vCPUs (AMD EPYC), summing to 2.6 min.", "Our DFT code, r²SCAN single point with band energies, 2 runs (44 atoms, 72 k-points, spin-polarised): 36 s (bands at 8 k-points) and 73 s (bands at 48 k-points) on 16 vCPUs (AMD EPYC).", "Together these used 1.9 vCPU-hours."]}}